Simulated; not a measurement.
{"formula": "NbRh5Zn2", "space_group": "I4/mmm", "property": "optical response and colour of a metal", "method": {"name": "r²SCAN", "program": "dft", "known_error": "In our tests on 21 metals, its reflectance near 633 nm missed the measured one by 4 percentage points in the median, but by 19 to 28 in copper, TiN and AuAl₂, and in an earlier test by 38 in VN."}, "notes": ["The spectrum is that of independent particles, without local fields or spin–orbit coupling. The free electrons' damping isn't calculated, but taken as 0.1 eV. The transitions between bands are smeared by 0.1 eV, and their lifetimes, which would smooth peaks and dips, are left out.", "A reflectance is a flat surface's at normal incidence, and the colour is that of its mirror reflection in daylight. They and ε are means over polarisations. The film is free-standing and has that mean ε, and the sunlight is AM1.5G. The sphere is far smaller than the wavelength, and a value for a range is a mean over photon energy.", "The lowest plasmon is taken as the first energy at which ε₁ rises through zero with an ε₂ under 2, or under 5 if that zero is sharp. The strongest peak of energy loss can lie far higher. Over 8 eV ε₁ often grazes zero, so the plasmon can be many eV wide, and another zero could have counted. Its energy hasn't been tested against measurement."], "structure": {"cell": {"a": 3.983, "c": 14.037}, "sites": [["Nb", "2a", 0, 0, 0], ["Rh", "2b", 0, 0, 0.5], ["Rh", "8g", 0, 0.5, 0.1297], ["Zn", "4e", 0, 0, 0.2504]], "relaxed_in": "r²SCAN", "starting_structure": "a calculated one from the Alexandria database"}, "values": {"unscreened_plasma_energy_of_free_electrons_eV": 3.97, "least_unscreened_plasma_energy_over_polarisations_eV": 3.72, "polarisation_of_plasmon_and_onset": "none, as they are those of the mean ε", "lowest_plasmon_eV": 21.25, "interband_onset_eV": null, "reflectance_percent": {"450 nm": 65, "550 nm": 65, "633 nm": 65, "650 nm": 66}, "permittivity_at_633_nm": {"ε1": -0.76, "ε2": 40}, "interband_ε2": {"0.5 eV": 76, "0.75 eV": 67, "1 eV": 54, "1.25 eV": 45, "1.5 eV": 38, "2 eV": 39, "3 eV": 24, "5 eV": 7.2}, "plasmonic_quality_−ε1/ε2_at_633_nm": 0.02, "colour_CIELAB": {"L*": 84, "a*": 1, "b*": 0, "C*": 1}, "sunlight_absorbed_by_an_opaque_piece_percent": 35, "daylight_through_a_10_nm_film_percent": 11, "width_of_hyperbolic_range_eV": 0.0, "absorption_of_a_small_sphere_in_water_um2_per_um3": {"400 to 700 nm": 8.0, "700 to 1350 nm": 3.1}, "mean_interband_ε2_from_800_to_2500_nm": 55}, "ground_state": {"method": "r²SCAN", "program": "dft", "energy_above_hull_meV_per_atom": 21, "magnetic_order": "none"}, "notes_on_the_results": {"notes": ["The free electrons' plasma energy is 3.97 eV (4.1 across c and 3.7 along c). The mean ε₁ first rises through zero at 0.58 eV, but with an ε₂ of 75 that is too damped to count as a plasmon. The lowest zero that is sharp, or has little loss, is the plasmon at 21.25 eV.", "The mean ε₂ of the transitions between bands is already over 1 at 0.3 eV, the lowest energy that is looked at, so no onset is given. A clear window, in which it stays under 1 just above the plasmon, is looked for only where the plasmon lies under 5 eV.", "At 633 nm, by axis, ε is 7.2 + 41i across c and −17 + 38i along c. Depending on the polarisation, it reflects 62% across c and 72% along c, a contrast of 9 points by the unrounded values.", "The absorption of a small sphere of it in water has no strong, clear peak between 0.5 and 5 eV, but rises to 69 μm² per μm³ by 5 eV. The sphere's plasmon needs ε₁ near −3.5 and a small ε₂.", "From 1.51 eV to 2.22 eV, ε₁ is negative for one polarisation and positive for another, and that is the widest of several such stretches. But to count as hyperbolic it has to be larger in size than ε₂ in both, and no such range is 0.05 eV wide. Within that stretch it comes nearest at 1.80 eV, where ε is 11 + 40i across c and −16 + 56i along c."]}, "run_times": {"this_property": ["r²SCAN single point with independent-particle optics (8 atoms, 512 k-points, 127 bands, k·p interpolation between the k-points): 89 s on 4 vCPUs (AMD EPYC)."]}}